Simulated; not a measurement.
{"formula": "MgVNi2", "space_group": "P4/mmm", "property": "Bader charges", "method": {"name": "r²SCAN, with Bader's analysis of the density", "program": "our DFT code", "known_error": "In our tests on over 100 crystals, our DFT code's and VASP's mean charges of an element differed by 0.01 e in the median, and by about 0.3 e at most, in perchlorates, where our DFT code's match a calculation with all the electrons."}, "notes": ["A Bader charge is not an oxidation state: in a salt it's usually smaller, and in an alloy it also counts how the atoms share the space.", "Our own script averages the atoms' charges, and gives any maximum of the density on a bond between two like atoms of a non-metal or metalloid to those atoms.", "Electrons between the atoms, as in an electride, count as an atom's unless the density has a maximum there."], "caution": "The crystal's structure or ground state is in some doubt; see the notes after the results.", "structure": {"cell": {"a": 2.937, "c": 6.171}, "sites": [["Mg", "1a", 0, 0, 0], ["V", "1b", 0, 0, 0.5], ["Ni", "2h", 0.5, 0.5, 0.2958]], "relaxed_in": "r²SCAN", "starting_structure": "a calculated one from the Alexandria database"}, "values": {"mean_charges_e": {"Mg": 1.55, "V": 1.04, "Ni": -1.29}, "mean_basin_volumes_Å3": {"Mg": 5.9, "V": 10.0, "Ni": 18.7}}, "ground_state": {"method": "r²SCAN", "program": "our DFT code", "energy_above_hull_meV_per_atom": 72, "magnetic_order": "antiferromagnetic"}, "notes_on_the_results": {"notes": ["The remaining notes are on the crystal's structure and ground state.", "Only some starts reach its moments, and DFT often gives such a metal moments that the real one lacks, so this one's may not be real."]}, "run_times": {"this_property": ["Our DFT code, r²SCAN single point with Bader charges (8 atoms, 2,016 k-points, spin-polarised): 22 s on 16 vCPUs (AMD EPYC)."]}}